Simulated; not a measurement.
{"formula": "K2ScNpSe4", "space_group": "P2/m", "property": "orbital make-up of the electronic states", "method": {"name": "r²SCAN+rVV10, with Löwdin's projections of the states", "program": "our DFT code", "known_error": "In our tests on 61 crystals, our DFT code and VASP agreed within 0.05 eV on a centre and 1 point on a share nine times in ten, but another choice of orbitals often changes a share by 10 to 60% of itself, and typically moves a centre by 0.1 eV, or by 0.3 for an early metal's d and 0.7 for a metal's p."}, "notes": ["Our DFT code projects the states on free atoms' orbitals, made orthogonal by Löwdin's method, and our own script averages over energy, so counts and shares are approximate.", "A shell's centre is the mean energy of the middle 80% of its filled states, over all its element's atoms, and its marks are the means around their 10% and 90% points. Its count includes its share of the bonds, so a formally empty shell has one too.", "Energies are from the valence-band top, and states are counted down to −12 eV, or −17 for K 3p, Sc 3d, Np 6d and Se 4p. A shell may have gaps between its marks, so its centre is a mean and needn't be a level. Weight in a distant band can pull a mark far out, and the centre too.", "In reality the 5f states of Np are much changed by spin–orbit coupling and by correlation, which are left out, so their figures are only a rough guide.", "The shares of the highest filled and the lowest empty state are means over any states that are degenerate with them. Those within 0.3 eV can differ, since a flatter band nearby can outweigh that state.", "The rest of the states lies in shells that aren't named, such as most elements' outer s, or in no orbital, as between the atoms. Most metals' empty p shells aren't projected on, so their neighbours' counts and shares take in part of that weight.", "The d shells of Sc and Np are wide enough to take in part of the neighbours' states, so their weight in the filled states can be too high.", "These states are calculated without spin–orbit coupling, which would split Se 4p.", "The remaining notes are on the crystal's structure and ground state.", "A partly filled 5f shell has several states in r²SCAN, and a calculation can end in one that is up to 0.1 eV per atom above the lowest, with another gap and another ranking of the magnetic orders.", "The ground state's moments on neptunium are the spins alone, without the orbital moments that spin–orbit coupling brings. The real moments on neptunium, and their order, may be quite different, or they may vanish.", "r²SCAN puts the filled 5f levels of neptunium too high and the empty ones too low, so the real gap may be much wider than r²SCAN's.", "r²SCAN+rVV10 can choose the wrong magnetic order, or give one to a crystal that really has none."], "caution": "The crystal's structure or ground state is in some doubt; see the notes after the results.", "structure": {"cell": {"a": 7.177, "b": 4.14, "c": 7.914, "beta": 107.53}, "sites": [["K", "1a", 0, 0, 0], ["K", "1e", 0.5, 0.5, 0], ["Sc", "1f", 0, 0.5, 0.5], ["Np", "1g", 0.5, 0, 0.5], ["Se", "2m", 0.2184, 0, 0.7011], ["Se", "2n", 0.2469, 0.5, 0.2917]], "relaxed_in": "r²SCAN+rVV10", "starting_structure": "a calculated one from the Alexandria database"}, "values": {"filled_shells": {"K 3p": {"electrons_per_atom": 6.0, "centre_eV": -14.76, "lower_mark_eV": -15.0, "upper_mark_eV": -14.3}, "Sc 3d": {"electrons_per_atom": 1.5, "centre_eV": null, "lower_mark_eV": null, "upper_mark_eV": -2.3}, "Np 6d": {"electrons_per_atom": 2.0, "centre_eV": null, "lower_mark_eV": null, "upper_mark_eV": -2.6}, "Np 5f": {"electrons_per_atom": 4.2, "centre_eV": -0.78, "lower_mark_eV": -2.2, "upper_mark_eV": -0.4}, "Se 4p": {"electrons_per_atom": 4.8, "centre_eV": -3.15, "lower_mark_eV": -4.3, "upper_mark_eV": -2.2}}, "shares_within_0.3_eV_of_the_valence_band_top_percent": {"Np 5f": 75, "Se 4p": 17, "Np 6d": 4, "Sc 3d": 3, "the rest": 1}, "shares_within_0.3_eV_of_the_conduction_band_bottom_percent": {"Sc 3d": 56, "Np 6d": 22, "Se 4p": 7, "Np 5f": 4, "the rest": 11}, "shares_of_the_highest_filled_state_percent": {"Np 5f": 75, "Se 4p": 25, "the rest": 1}, "shares_of_the_lowest_empty_state_percent": {"Sc 3d": 53, "Np 6d": 28, "Se 4p": 7, "the rest": 12}, "other_spins_edge_below_the_valence_band_top_eV": 1.6, "other_spins_edge_above_the_conduction_band_bottom_eV": 0.17, "top_and_bottom_have_opposite_spins": false}, "ground_state": {"method": "r²SCAN+rVV10", "program": "our DFT code", "energy_above_hull_meV_per_atom": 21, "magnetic_order": "ferromagnetic", "kind_of_order_is_decided_in_this_method": false}, "notes_on_the_results": {"notes": ["Part of Sc 3d lies far down, among the s bands, which pull its lower mark down to −8.3 eV, and can pull its centre too, which comes out at −3.32 eV, so neither is given as a value.", "Part of Np 6d lies far down, among the s bands, which pull its lower mark down to −13.2 eV, and can pull its centre too, which comes out at −4.72 eV, so neither is given as a value.", "The highest energy at which K 3p holds most of the states is −14.43 eV, and the next band begins 0.55 eV above that.", "The remaining notes are on the crystal's structure and ground state.", "The magnetic order is undecided, since the lowest states are too close to rank with confidence.", "The gap depends on the order: in r²SCAN+rVV10 and on the same k-points, another state, with opposed spins and no net moment, has a gap that is 0.09 eV wider."]}, "run_times": {"this_property": ["Our DFT code, r²SCAN+rVV10 single point with density of states (8 atoms, 140 k-points, 896-point k-mesh for the density of states, spin-polarised): 2.0 min on 16 vCPUs (Intel Xeon)."]}}